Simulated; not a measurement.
{"material": "amorphous SiO₂/largely crystalline HfO₂ with an oxide layer of 50% Li and 50% Mg", "family": "dipole layers between amorphous silica and largely crystalline hafnia", "design": {"dopant": "Li", "codopant": "Mg", "share": 50}, "added_cations_1e14_per_cm2": {"Li": 3.63, "Mg": 3.63}, "method": "Learned potentials made this structure. NEP89 quenched the two films, and PET-MAD relaxed them, and then, with every mass set to 25 u, melted the middle of the stack at 5000 K, held it at 3200 K for 4.5 ps, cooled it to 1400 K in 9 ps and then to 100 K, and relaxed it. r²SCAN at 500 eV (PAW, Γ point, dipole correction) then relaxed it for up to 12 steps, towards 0.12 eV/Å. Atoms tagged 0 stayed where the potentials put them, and those tagged 2 moved as one body. The undoped stacks' and crystalline oxides' values were calculated beforehand in the DFT code, with the same PAW files. A threshold shift is the vacuum step of a blank, which is the same stack with a layer of HfO₂, less this stack's.", "check_against_measurements": "This method missed its check: for six elements, differences between mean shifts were 0.32 V off, where 0.25 was allowed and predicting no change gives 0.44. That supports a large change's direction, and not its size. The other quantities are unchecked. No measured shift was compared for Li.", "limits": "There is no silicon channel, gate metal or fixed charge, and the layer was put at the interface by hand. The potentials have no explicit long-range electrostatics. PET-MAD's energies favour large dipoles more than r²SCAN's do, so it probably exaggerates differences between layers. The slab's free faces can set its gap. The melt's height is fixed by an assumed volume for each oxide, which the added thickness mostly repeats.", "note": "This is one small glass. Its step scatters from glass to glass by 0.6 to 1.2 V, depending on the layer, so only the mean of many is a prediction. A state's shares are as the DFT code divides it among the atoms, and another division would give other shares.", "zero_of_the_shifts": "The blank only adds HfO₂ to HfO₂, which should shift nothing, yet its vacuum step lies 0.26 ± 0.05 V from that of the stack with no layer, for an unknown cause. So the zero of these shifts is unsure by about that much, and those from the blank were mostly more negative than the measured ones.", "threshold_shift_of_all_cells_V": {"mean": -0.678, "standard_error": 0.085, "cells": 128, "mean_from_the_stack_with_no_layer": -0.414}, "r2SCAN": {"vacuum_step_hafnia_less_silica_eV": -2.065, "slab_gap_eV": 3.354, "highest_filled_state_shares": {"O": 0.95, "Si": 0.03, "Hf": 0.0, "Li": 0.01, "Mg": 0.02}, "lowest_empty_state_shares": {"O": 0.42, "Si": 0.0, "Hf": 0.58, "Li": 0.0, "Mg": 0.0}, "threshold_shift_V": 0.224, "largest_force_left_eV_per_angstrom": 0.11, "dopants": {"Li": {"effective_coordination_number": 2.78, "oxygen_bond_angstrom": 1.959, "share_of_its_oxygens_on_Si": 0.69, "share_of_its_oxygens_on_Hf": 0.46}, "Mg": {"effective_coordination_number": 4.06, "oxygen_bond_angstrom": 2.0, "share_of_its_oxygens_on_Si": 0.65, "share_of_its_oxygens_on_Hf": 0.59}}, "Si_O_Si_bridges": 38, "oxygens_on_one_Si": 20, "O_O_bonds": 0}, "structure_from_the_learned_potentials": {"cell_angstrom": [10.5, 10.5, 28.0], "elements": "O Si O Si O O Si Si O Si O Si O O O O Si O O O O Si Si O O O Si O O O O O Si O O O O Si O O O O Si O O Si Si Si O O O Si O O Si O O O O O O Si Si O O O O O Si Si Si Si O Hf O O Hf O O O Hf Hf O O O Hf O Hf O Hf O O Hf O O O O Hf O O O O O Hf Hf O O Hf Hf O O Hf Hf O Hf O O Hf O O O O O O O O Hf O Hf O Hf O O O O O O Hf O O O Hf Hf Hf O Li Li Mg O O Mg Li Li O O Mg Mg O", "tags": "00111000011111000101011110011001010101110110101111110011011000000000001111222222211212111121222212111111212122222222212111122221112212121111211111111111111111", "positions_angstrom": [[10.264, 2.8, 5.46], [2.263, 7.018, 7.005], [9.894, 8.764, 15.596], [7.643, 1.726, 10.66], [4.538, 8.759, 10.026], [3.798, 2.827, 8.25], [10.419, 5.594, 7.5], [8.931, 3.667, 5.969], [3.517, 6.931, 6.002], [5.847, 9.675, 14.306], [4.694, 5.965, 13.214], [5.285, 5.078, 14.493], [6.961, 5.11, 12.264], [4.251, 0.825, 10.314], [2.628, 7.058, 8.585], [5.298, 7.05, 7.826], [6.586, 6.3, 8.418], [8.237, 1.699, 12.146], [7.691, 7.498, 8.483], [9.159, 9.932, 13.282], [1.378, 5.684, 6.822], [1.436, 1.066, 12.114], [9.189, 1.087, 13.308], [8.933, 2.215, 9.746], [0.547, 0.28, 10.979], [4.754, 1.205, 6.308], [3.985, 2.627, 6.645], [6.818, 0.343, 10.423], [0.988, 2.515, 18.756], [5.816, 10.239, 8.279], [1.142, 0.468, 6.091], [5.961, 0.738, 14.05], [9.658, 3.0, 8.53], [2.427, 0.135, 12.904], [2.437, 2.69, 6.097], [3.978, 5.137, 15.527], [10.167, 6.987, 8.277], [8.8, 8.843, 14.412], [4.505, 4.236, 11.28], [5.525, 3.508, 14.31], [7.506, 3.908, 5.183], [1.86, 8.576, 10.539], [5.314, 10.289, 9.841], [3.308, 9.922, 7.401], [8.92, 6.512, 10.684], [5.055, 7.336, 6.238], [0.645, 9.535, 9.99], [9.084, 7.435, 9.427], [6.167, 5.51, 9.767], [6.6, 3.016, 10.434], [9.664, 8.881, 9.926], [3.645, 5.413, 12.075], [1.452, 8.335, 6.497], [1.031, 9.946, 8.497], [3.181, 7.813, 9.957], [1.99, 2.434, 11.455], [5.306, 8.948, 6.015], [3.414, 6.605, 11.03], [4.493, 9.359, 15.207], [5.923, 6.235, 5.373], [10.247, 4.506, 8.683], [1.723, 9.815, 7.075], [6.281, 4.722, 5.944], [6.855, 5.044, 7.433], [4.933, 3.802, 6.016], [8.547, 2.899, 7.352], [9.44, 5.187, 6.279], [0.447, 2.175, 7.945], [0.943, 2.064, 6.376], [4.836, 10.209, 6.973], [0.618, 3.922, 18.017], [6.18, 4.49, 11.05], [7.906, 3.842, 15.624], [9.196, 6.614, 18.699], [0.505, 6.422, 22.754], [0.5, 8.863, 22.815], [9.254, 2.476, 22.393], [2.251, 6.471, 20.795], [4.0, 6.42, 22.752], [2.252, 1.223, 20.811], [2.251, 7.717, 22.384], [6.741, 2.189, 15.219], [7.6, 2.544, 18.915], [9.251, 9.196, 21.002], [8.531, 7.386, 13.726], [5.754, 2.475, 22.393], [5.73, 8.505, 17.552], [5.814, 1.647, 18.663], [0.455, 5.185, 19.091], [2.275, 6.59, 18.626], [5.748, 6.475, 20.794], [9.642, 3.443, 17.606], [0.504, 5.058, 21.277], [2.252, 3.941, 20.996], [7.502, 8.864, 22.817], [0.502, 3.62, 22.812], [9.196, 0.376, 17.253], [9.252, 7.719, 22.385], [7.229, 0.048, 19.148], [6.28, 0.897, 16.835], [3.554, 7.988, 18.903], [6.542, 6.027, 14.863], [3.617, 2.268, 17.894], [0.071, 9.338, 17.397], [4.002, 10.31, 21.293], [2.089, 10.032, 17.193], [9.254, 6.471, 20.798], [2.358, 0.923, 18.709], [7.503, 10.311, 21.295], [5.753, 3.946, 20.998], [7.503, 1.178, 22.77], [2.252, 2.473, 22.393], [0.502, 10.31, 21.294], [9.256, 3.941, 20.994], [7.505, 5.058, 21.274], [0.505, 1.176, 22.77], [4.0, 8.862, 22.813], [9.38, 1.671, 18.738], [4.003, 1.176, 22.769], [5.812, 3.457, 17.346], [3.769, 5.139, 18.979], [8.953, 6.006, 16.841], [4.156, 0.142, 19.136], [5.753, 9.2, 21.006], [7.506, 3.62, 22.808], [5.752, 1.227, 20.811], [5.751, 7.718, 22.384], [1.785, 4.494, 17.042], [7.303, 9.645, 17.356], [2.652, 7.136, 16.642], [4.002, 5.057, 21.276], [2.251, 9.196, 21.002], [7.678, 5.41, 19.154], [9.253, 1.222, 20.812], [0.569, 7.683, 18.453], [7.5, 6.423, 22.748], [5.636, 8.698, 13.053], [3.782, 8.773, 17.031], [0.438, 0.045, 19.153], [8.533, 1.52, 14.694], [4.001, 3.619, 22.809], [8.635, 5.542, 15.014], [1.993, 6.008, 14.759], [3.957, 4.119, 17.318], [2.212, 7.625, 13.906], [9.705, 6.928, 12.209], [5.743, 3.376, 8.598], [6.592, 6.955, 12.964], [2.388, 4.94, 12.967], [0.203, 1.659, 13.125], [3.338, 9.076, 13.358], [1.112, 3.574, 12.611], [5.409, 7.74, 19.347], [7.305, 9.24, 15.15], [8.704, 8.452, 18.146], [3.388, 2.465, 10.14], [7.707, 4.143, 17.641], [0.082, 5.477, 14.483]]}, "structure_after_r2SCAN": {"cell_angstrom": [10.5, 10.5, 28.0], "elements": "O Si O Si O O Si Si O Si O Si O O O O Si O O O O Si Si O O O Si O O O O O Si O O O O Si O O O O Si O O Si Si Si O O O Si O O Si O O O O O O Si Si O O O O O Si Si Si Si O Hf O O Hf O O O Hf Hf O O O Hf O Hf O Hf O O Hf O O O O Hf O O O O O Hf Hf O O Hf Hf O O Hf Hf O Hf O O Hf O O O O O O O O Hf O Hf O Hf O O O O O O Hf O O O Hf Hf Hf O Li Li Mg O O Mg Li Li O O Mg Mg O", "tags": "00111000011111000101011110011001010101110110101111110011011000000000001111222222211212111121222212111111212122222222212111122221112212121111211111111111111111", "positions_angstrom": [[10.264, 2.8, 5.46], [2.263, 7.018, 7.005], [9.733, 8.952, 15.54], [7.593, 1.78, 10.632], [4.543, 8.759, 10.022], [3.798, 2.827, 8.25], [10.419, 5.594, 7.5], [8.931, 3.667, 5.969], [3.517, 6.931, 6.002], [5.704, 9.799, 14.204], [4.605, 6.068, 13.153], [5.151, 5.224, 14.473], [6.9, 5.153, 12.284], [4.217, 0.818, 10.308], [2.628, 7.058, 8.585], [5.298, 7.05, 7.826], [6.586, 6.3, 8.418], [8.136, 1.839, 12.136], [7.691, 7.498, 8.483], [9.014, 10.055, 13.218], [1.378, 5.684, 6.822], [1.353, 1.144, 12.088], [9.088, 1.204, 13.276], [8.91, 2.23, 9.744], [0.502, 0.306, 10.965], [4.754, 1.205, 6.308], [3.985, 2.627, 6.645], [6.794, 0.378, 10.425], [0.785, 2.745, 18.665], [5.816, 10.239, 8.279], [1.142, 0.468, 6.091], [5.845, 0.861, 13.947], [9.658, 3.0, 8.53], [2.342, 0.259, 12.926], [2.437, 2.69, 6.097], [3.826, 5.33, 15.473], [10.167, 6.987, 8.277], [8.636, 8.985, 14.36], [4.464, 4.26, 11.282], [5.346, 3.649, 14.292], [7.506, 3.908, 5.183], [1.879, 8.626, 10.546], [5.299, 10.3, 9.835], [3.308, 9.922, 7.401], [8.893, 6.518, 10.69], [5.055, 7.336, 6.238], [0.641, 9.553, 9.99], [9.082, 7.427, 9.425], [6.14, 5.542, 9.775], [6.553, 3.065, 10.402], [9.677, 8.863, 9.949], [3.579, 5.442, 12.042], [1.452, 8.335, 6.497], [1.031, 9.946, 8.497], [3.174, 7.834, 9.937], [1.905, 2.495, 11.394], [5.306, 8.948, 6.015], [3.368, 6.609, 10.983], [4.344, 9.494, 15.096], [5.923, 6.235, 5.373], [10.247, 4.506, 8.683], [1.723, 9.815, 7.075], [6.281, 4.722, 5.944], [6.855, 5.044, 7.433], [4.933, 3.802, 6.016], [8.547, 2.899, 7.352], [9.44, 5.187, 6.279], [0.447, 2.175, 7.945], [0.943, 2.064, 6.376], [4.836, 10.209, 6.973], [0.413, 4.154, 17.933], [6.136, 4.524, 11.057], [7.745, 3.977, 15.541], [8.985, 6.839, 18.595], [0.283, 6.696, 22.669], [0.278, 9.138, 22.731], [9.032, 2.75, 22.308], [2.029, 6.745, 20.71], [3.778, 6.695, 22.667], [2.03, 1.498, 20.726], [2.029, 7.991, 22.299], [6.604, 2.317, 15.103], [7.393, 2.783, 18.831], [9.029, 9.47, 20.917], [8.392, 7.525, 13.673], [5.532, 2.75, 22.308], [5.506, 8.756, 17.498], [5.594, 1.907, 18.572], [0.25, 5.42, 19.004], [2.063, 6.842, 18.532], [5.526, 6.749, 20.71], [9.431, 3.682, 17.54], [0.282, 5.333, 21.192], [2.03, 4.216, 20.911], [7.281, 9.138, 22.732], [0.28, 3.895, 22.727], [8.983, 0.601, 17.187], [9.03, 7.994, 22.301], [7.016, 0.287, 19.071], [6.079, 1.136, 16.752], [3.317, 8.256, 18.808], [6.403, 6.176, 14.84], [3.435, 2.506, 17.867], [-0.132, 9.578, 17.334], [3.78, 10.584, 21.208], [1.889, 10.267, 17.112], [9.033, 6.746, 20.714], [2.156, 1.158, 18.625], [7.281, 10.586, 21.211], [5.532, 4.22, 20.913], [7.281, 1.453, 22.685], [2.03, 2.748, 22.309], [0.28, 10.585, 21.209], [9.034, 4.216, 20.909], [7.283, 5.332, 21.19], [0.283, 1.451, 22.685], [3.778, 9.136, 22.729], [9.165, 1.908, 18.651], [3.781, 1.45, 22.684], [5.601, 3.732, 17.342], [3.559, 5.404, 18.919], [8.764, 6.192, 16.747], [3.941, 0.384, 19.071], [5.531, 9.474, 20.921], [7.284, 3.895, 22.723], [5.531, 1.502, 20.726], [5.529, 7.992, 22.299], [1.586, 4.717, 16.96], [7.085, 9.871, 17.291], [2.475, 7.34, 16.547], [3.78, 5.332, 21.192], [2.029, 9.471, 20.918], [7.461, 5.662, 19.074], [9.031, 1.497, 20.728], [0.355, 7.921, 18.373], [7.278, 6.698, 22.663], [5.522, 8.804, 12.963], [3.568, 8.998, 16.917], [0.224, 0.29, 19.078], [8.425, 1.642, 14.658], [3.779, 3.893, 22.725], [8.492, 5.665, 14.92], [1.86, 6.131, 14.667], [3.751, 4.356, 17.279], [2.07, 7.715, 13.762], [9.663, 7.088, 12.192], [5.676, 3.462, 8.596], [6.48, 7.055, 12.879], [2.315, 4.99, 12.936], [0.108, 1.75, 13.077], [3.229, 9.146, 13.216], [1.013, 3.664, 12.514], [5.165, 8.032, 19.273], [7.144, 9.383, 15.092], [8.488, 8.671, 18.054], [3.362, 2.467, 10.128], [7.498, 4.385, 17.557], [-0.056, 5.614, 14.408]]}, "run_times": ["melt and quench of 2 cells with the learned potential PET-MAD, 64 runs (158 atoms): 2,810 to 4,881 s each on 4 vCPUs (AMD EPYC, Intel Xeon).", "r²SCAN relaxation, 128 runs (158 atoms): 86 to 916 s each on 16 vCPUs (AMD EPYC, Intel Xeon).", "HSE06 single point, 4 runs (158 atoms): 367 to 1,049 s each on 16 vCPUs (AMD EPYC, Intel Xeon)."]}